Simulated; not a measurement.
{"formula": "Li3Ni2H7", "space_group": "I4/mmm", "property": "relaxed structure and formation energy", "method": {"name": "r²SCAN", "program": "dft", "known_error": "On magnetic metals in our tests, it missed measured formation enthalpies by 0.08 eV per atom and volumes by 2% on average. Its competing phases and elements may have used any of our builds. Put on one zero, their energies agreed within 0.13 meV per atom in nine of ten, but about one magnetic run in fifty ended in another state."}, "notes": ["A learned potential took the relaxation's first steps, and DFT finished it. No distortion of lower symmetry was looked for, except any that an order of spins or orbitals brings, so the crystal may be unstable against one.", "The hull is built from a list of measured and predicted phases of these elements, in the same method. Most of those were relaxed by a learned potential and then loosely by DFT, which in a few left the potential's cell as it was.", "In our tests the cohesive energies of 22 transition metals missed by 0.4 eV per atom on average, and a compound carries its elements' errors in proportion.", "The formation energy leaves out zero-point energy, which matters with so much hydrogen.", "A label such as Li1 counts that element's sites, in the structure's order.", "The formation energy is relative to bcc Li, ferromagnetic fcc Ni and H₂ molecules.", "Our list of phases has no other structure of this formula, so none was compared.", "r²SCAN can give a metal moments that are too large, or that the real one lacks, and can choose the wrong order."], "caution": "Some of these results are doubtful; see the notes after them.", "structure": {"cell": {"a": 3.245, "c": 16.255}, "sites": [["Li", "2a", 0, 0, 0], ["Li", "4e", 0, 0, 0.182], ["Ni", "4e", 0, 0, 0.4002], ["H", "2b", 0, 0, 0.5], ["H", "4e", 0, 0, 0.3022], ["H", "8g", 0, 0.5, 0.0969]], "relaxed_in": "r²SCAN", "before_relaxation": {"source": "a calculated one from the Alexandria database", "space_group": "I4/mmm", "cell": {"a": 3.255, "c": 16.242}, "sites": [["Li", "2a", 0, 0, 0], ["Li", "4e", 0, 0, 0.1821], ["Ni", "4e", 0, 0, 0.3999], ["H", "2b", 0, 0, 0.5], ["H", "4e", 0, 0, 0.302], ["H", "8g", 0, 0.5, 0.0969]]}}, "values": {"formation_energy_eV_per_atom": -0.322, "energy_above_hull_meV_per_atom": 0, "cohesive_energy_eV_per_atom": 2.85, "band_gap_eV": 0.0, "states_at_fermi_level_per_eV_per_atom": 0.04, "unenhanced_sommerfeld_coefficient_mJ_per_K2_per_mol_of_atoms": 0.08, "density_g_per_cm3": 2.82, "volume_Å3_per_atom": 7.13, "magnetic_order": "antiferromagnetic", "kind_of_order_is_decided_in_this_method": true, "net_moment_μB_per_formula_unit": 0.0, "dimensions_of_bonding": 3, "is_polar": false, "nearest_neighbours_Å": {"Ni–H": 1.59, "Li–H": 1.95}, "neighbours": {"Li1": "12 H (8 at 2.26 and 4 at 2.29 Å) [LiH₁₂ cuboctahedron]", "Li2": "9 H (1 at 1.95, 4 at 2.13 and 4 at 2.31 Å)", "Ni": "6 H (1 at 1.59 and 5 at 1.62 Å) [NiH₆ octahedron]", "H1": "2 Ni at 1.62 Å (180° apart) and 4 Li at 2.29 Å", "H2": "1 Ni at 1.59 Å and 5 Li (1 at 1.95 and 4 at 2.31 Å)", "H3": "2 Ni at 1.62 Å (177° apart) and 4 Li (2 at 2.13 and 2 at 2.26 Å)"}, "shortest_distances_of_other_pairs_Å": {"Li–Ni": 2.66, "Li–Li": 2.96, "Ni–Ni": 3.24}, "lowest_mixture_of_other_formulas": [{"formula": "Li4Ni3H10", "space_group": "I4/mmm", "share_of_atoms": 0.708, "formation_energy_eV_per_atom": -0.312, "structure_is_from": "Alexandria"}, {"formula": "Li2NiH4", "space_group": "I4/mmm", "share_of_atoms": 0.292, "formation_energy_eV_per_atom": -0.343, "structure_is_from": "Alexandria"}], "energy_above_that_mixture_meV_per_atom": -1}, "notes_on_the_results": {"notes": ["The states at the Fermi level are averaged over about 0.1 eV. Its bands overlap so little that this average may be what gives it most of them, so they and the Sommerfeld coefficient are only rough.", "Through its 12 H, Li1 shares faces with 6 Li and 8 Ni, and corners with 12 Li. Through its 9 H, Li2 shares faces with 5 Li and 4 Ni, edges with 4 Li, and corners with 8 Li and 1 Ni. Through its 6 H, Ni shares faces with 8 Li, and corners with 1 Li and 5 Ni (Ni–H–Ni 177 to 180°).", "The relaxed crystal is itself among the listed phases, one from Alexandria.", "It has no gap, as the valence and conduction bands overlap, by at least 0.16 eV.", "Its bands, in r²SCAN, touch or overlap only slightly, and that functional can close a real gap."]}, "run_times": {"relaxation_and_ground_state": ["The learned potential PET-OMat, first guess at the structure, which DFT may not use (12 atoms): 12 s on 4 vCPUs (AMD EPYC).", "r²SCAN single point, 8 runs (12 atoms): from 8 s (100 k-points, spin-polarised) to 21 s (1,125 k-points) on 4 vCPUs (Intel Xeon), summing to 1.9 min.", "r²SCAN single point, 7 runs (24 atoms, spin-polarised): from 7 s (256 k-points, light settings) to 1.8 min (512 k-points) on 16 vCPUs (Intel Xeon), summing to 2.8 min.", "r²SCAN relaxation, 3 runs: from 3 s (12 atoms, 512 k-points, 6 steps) to 12 s (24 atoms, 224 k-points, spin-polarised, 5 steps) on 16 vCPUs, summing to 21 s.", "r²SCAN single point with band energies, 4 runs (24 atoms, 512 k-points, spin-polarised): from 34 s (bands at 11 k-points) to 93 s (bands at 228 k-points) on 16 vCPUs, summing to 3.6 min.", "Together these used 1.9 vCPU-hours."]}}